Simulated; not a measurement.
{"formula": "ZnCoMnF6", "space_group": "P-31c", "property": "magnetic ground state among collinear orders", "method": {"name": "r²SCAN+U (U = 2.3 eV on Co and 1.7 eV on Mn)", "program": "dft", "known_error": "On oxides and halides with a U in our tests, it told rightly whether a magnet has a net moment or is an antiferromagnet in 158 of 184, missed measured ordered moments by 0.3 μB on average, and gave an order to 10 of 11 that really have none. Its competing phases and elements may have used any of our builds. Put on one zero, their energies agreed within 0.13 meV per atom in nine of ten, but about one magnetic run in fifty ended in another state."}, "notes": ["The moments are spins alone, and a site's is that within a sphere whose radius is about 0.4 of its atom's shortest bond.", "In our tests on five chlorides and bromides, the gap in r²SCAN with a U was up to 1.5 eV too narrow. We have tested no fluoride, whose gap may be several eV too narrow."], "caution": "Some of these results are doubtful; see the notes after them.", "values": {"magnetic_order": "ferrimagnetic", "kind_of_order_is_decided_in_this_method": true, "net_moment_μB_per_formula_unit": 2.0, "magnetisation_T": 0.22, "site_moments_μB": {"Co": -2.64, "Mn": 4.3}, "list_of_orders": [{"order": "the ground state's order (spins opposed in all of the Co–Mn pairs at 3.78 Å and none of the Co–Co pairs at 5.46 Å)", "energy_meV_per_magnetic_atom": -16.5}, {"order": "spins opposed in 2/3 of the Co–Mn pairs at 3.78 Å and 2/3 of the Co–Co pairs at 5.46 Å", "energy_meV_per_magnetic_atom": -11.1}, {"order": "spins opposed in half of the Co–Mn pairs at 3.78 Å and all of the Co–Co pairs at 5.46 Å", "energy_meV_per_magnetic_atom": -8.6}, {"order": "parallel spins", "energy_meV_per_magnetic_atom": 0}]}, "structure": {"cell": {"a": 5.233, "c": 9.107}, "sites": [["Zn", "2c", "1/3", "2/3", 0.25], ["Co", "2d", "2/3", "1/3", 0.25], ["Mn", "2b", 0, 0, 0], ["F", "12i", -0.0022, 0.338, 0.632]], "relaxed_in": "r²SCAN+U (U = 2.3 eV on Co and 1.7 eV on Mn)", "starting_structure": "a calculated one from the Alexandria database"}, "ground_state": {"method": "r²SCAN+U", "program": "dft", "energy_above_hull_meV_per_atom": 15}, "notes_on_the_results": {"notes": ["By their coarse meshes of k-points, the list's energies can be several meV off.", "Spins are opposed in all of the Co–Mn pairs at 3.78 Å and in none of the Mn–Mn pairs at 4.55 Å.", "This is the lowest state found from nine collinear starts. The list's distances and energies, per Co or Mn atom, are from rougher runs with fewer k-points, on the structure relaxed from parallel spins. With the full k-points, and relaxed only where that promised a gain, this state lies 16.4 meV per Co or Mn atom below parallel spins. Relaxing this order promised next to no gain, so its structure is the one to which the parallel start relaxed. The list leaves out further states, from −8.5 up.", "The electrons with a U may settle in several states, and this is the lowest that a search found in this cell."]}}